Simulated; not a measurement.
{"formula": "La3WO7", "space_group": "P2_1/m", "property": "Bader charges", "method": {"name": "r²SCAN+U (U = 3 eV on W), with Bader's analysis of the density", "program": "our DFT code", "known_error": "In our tests on over 100 crystals, our DFT code's and VASP's mean charges of an element differed by 0.01 e in the median, and by about 0.3 e at most, in perchlorates, where our DFT code's match a calculation with all the electrons."}, "notes": ["Sites are numbered by element in the order of the structure's list, and are given only where an element's atoms differ by 0.05 e or more.", "A Bader charge is not an oxidation state: in a salt it's usually smaller, and in an alloy it also counts how the atoms share the space.", "Our own script averages the atoms' charges, and gives any maximum of the density on a bond between two like atoms of a non-metal or metalloid to those atoms.", "The values leave out spin–orbit coupling.", "The remaining notes are on the crystal's structure and ground state.", "The gap in r²SCAN+U may be too narrow, but a U on Mo or W can also open a gap in a crystal that is really a metal.", "The magnetic orders were compared without spin–orbit coupling, which is strong on W, and can change which is lowest.", "r²SCAN+U can choose the wrong magnetic order, or give one to a crystal that really has none.", "A U can give moments to a compound with one d electron that really has none, as it does the metal SrVO₃, and VO₂, whose ions really pair.", "With a U, an order of the d orbitals can distort a crystal far more than it really does."], "caution": "The crystal's structure or ground state is in some doubt; see the notes after the results.", "structure": {"cell": {"a": 6.674, "b": 7.773, "c": 6.779, "beta": 111.59}, "sites": [["La", "2a", 0, 0, 0], ["La", "2e", 0.0828, 0.25, 0.5278], ["La", "2e", 0.5269, 0.25, 0.0772], ["W", "2d", 0.5, 0, 0.5], ["O", "2e", 0.1501, 0.25, 0.8885], ["O", "2e", 0.4281, 0.25, 0.4345], ["O", "2e", 0.9023, 0.25, 0.1631], ["O", "4f", 0.2007, 0.538, 0.4503], ["O", "4f", 0.4269, 0.5329, 0.1839]], "relaxed_in": "r²SCAN+U (U = 3 eV on W)", "starting_structure": "a calculated one from the Alexandria database"}, "values": {"mean_charges_e": {"La": 2.16, "W": 2.86, "O": -1.33}, "charges_of_unlike_sites_e": {"O1": -1.37, "O2": -1.3, "O3": -1.37, "O4": -1.3, "O5": -1.34}, "mean_basin_volumes_Å3": {"La": 18.3, "W": 9.7, "O": 14.1}}, "ground_state": {"method": "r²SCAN+U", "program": "our DFT code", "energy_above_hull_meV_per_atom": 10, "magnetic_order": "antiferromagnetic"}, "notes_on_the_results": {"notes": ["The remaining notes are on the crystal's structure and ground state.", "The crystal's relaxation began in space group Cmcm with 22 atoms in the primitive cell, and didn't keep that symmetry.", "The lowest calculated mixture of competing phases rests on the fitted energy of W, with which that metal's compounds are usually off by 0.1 eV for each of its atoms, and seldom by over 0.3. Alloys and other metal-rich compounds of W are left out in r²SCAN+U, and one of them might lower the mixture."]}, "run_times": {"this_property": ["Our DFT code, r²SCAN+U single point with Bader charges (22 atoms, 120 k-points, spin-polarised): 92 s on 16 vCPUs (AMD EPYC)."]}}